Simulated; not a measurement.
{"formula": "Rb3AgSe2", "space_group": "R-3c", "property": "electric field gradients and quadrupole couplings", "method": {"name": "r²SCAN+rVV10", "program": "dft", "known_error": "In our tests on 74 crystals, 83 quadrupole couplings of various elements lay typically 10% from the measured ones, and within 25% four times in five, though small ones can be far off."}, "notes": ["The gradients are for atoms at rest. Vzz is the tensor's principal value of largest size. A coupling is the size of eQVzz/h, for the isotope's tabulated quadrupole moment Q (Stone, IAEA, INDC(NDS)-0833, 2021).", "The remaining notes are on the crystal's structure and ground state.", "r²SCAN+rVV10 puts Cu's and Ag's filled d levels too high, so such a compound's gap is typically 0.6 to 1.1 eV too narrow, and can close."], "structure": {"cell": {"a": 9.208, "c": 18.917}, "sites": [["Rb", "18e", 0.2819, 0, 0.25], ["Ag", "6b", 0, 0, 0], ["Se", "12c", 0, 0, 0.1296]], "relaxed_in": "r²SCAN+rVV10", "starting_structure": "a calculated one from the Open Quantum Materials Database"}, "values": {"sites": {"Rb": {"Vzz_1e21_V_per_m2": 3.25, "asymmetry": 0.6, "Vzz_axis": "at 81° to its shortest bond (to Se)", "isotope": "87Rb", "quadrupole_coupling_size_MHz": 10.5, "highest_NQR_line_MHz": 5.55}, "Ag": {"Vzz_1e21_V_per_m2": -23.4, "asymmetry": 0.0}, "Se": {"Vzz_1e21_V_per_m2": 16.2, "asymmetry": 0.0}}}, "ground_state": {"method": "r²SCAN+rVV10", "program": "dft", "energy_above_hull_meV_per_atom": 1, "magnetic_order": "none"}, "run_times": {"this_property": ["r²SCAN+rVV10 single point with electric field gradients (12 atoms, 80 k-points): 18 s on 4 vCPUs (AMD EPYC)."]}}